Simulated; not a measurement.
{"formula": "NbWCr4", "space_group": "F-43m", "property": "plasma frequency and Fermi velocity", "method": {"name": "r²SCAN", "program": "The DFT code and BoltzTraP2 26.3.1", "known_error": "In our tests on 28 metals, its plasma frequencies missed the measured ones by 13% in the median and were mostly too high, most of all in the magnets Fe and FeSn, at 1.7 and 2.6 times the measured."}, "notes": ["BoltzTraP2 interpolated the bands from 104 irreducible k-points. The sums over the Fermi surface are at 300 K, without spin–orbit coupling. The plasma frequency is Drude's, unscreened. All electrons are taken to have one mean free path λ, which isn't calculated. Correlations that make electrons heavier are left out.", "These are the figures of the magnetic order that is given, and can change much with that order.", "The remaining notes are on the crystal's structure and ground state.", "r²SCAN puts the magnetic metals Cr, Fe and Co too low in energy beside many of their compounds, so one that has been made can seem unstable, most of all where that element is among its competing phases."], "caution": "The crystal's structure or ground state is in some doubt; see the notes after the results.", "values": {"plasma_frequency_eV": 3.63, "rms_fermi_velocity_1e5_m_per_s": 2.42, "resistivity_times_mean_free_path_1e-16_ohm_m2": 10.1, "spin_polarisation_of_current_percent": -11}, "structure": {"cell": {"a": 6.839}, "sites": [["Nb", "4a", 0, 0, 0], ["W", "4c", 0.25, 0.25, 0.25], ["Cr", "16e", 0.6248, 0.6248, 0.6248]], "relaxed_in": "r²SCAN", "starting_structure": "a calculated one from the Alexandria database"}, "ground_state": {"method": "r²SCAN", "program": "dft", "energy_above_hull_meV_per_atom": 238, "magnetic_order": "ferromagnetic", "kind_of_order_is_decided_in_this_method": false}, "notes_on_the_results": {"notes": ["The mean plasma frequency is 2.42 eV for the majority spin and 2.71 eV for the minority spin, which add in squares. In these sums the two spins have 0.59 and 0.55 states per eV and atom, with root-mean-square velocities of 2.24 and 2.60 × 10⁵ m/s. With one relaxation time, the current's spin polarisation is 11%, in favour of the minority spin.", "The remaining notes are on the crystal's structure and ground state.", "The magnetic order is undecided, since the lowest states are too close to rank with confidence. DFT often gives a metal weak moments that the real one lacks, so this one's may not be real.", "Spin–orbit coupling takes the ground state's largest spin moment from 0.18 to 0.11 μB."]}, "run_times": {"this_property": ["r²SCAN single point with band energies, 2 runs (6 atoms, 10×10×10 k-mesh, spin-polarised): 20 s (bands at 45 k-points) and 20 s (bands at 104 k-points) on 4 vCPUs (Intel Xeon).", "r²SCAN single point with band energies (6 atoms, 10×10×10 k-mesh, bands at 320 k-points, spin-polarised): 13 s on 16 vCPUs (AMD EPYC).", "BoltzTraP2, band interpolation and Boltzmann transport, 2 runs (6 atoms): 7 s (12 bands, 104 irreducible k-points) and 8 s (11 bands, 45 irreducible k-points) on 4 vCPUs (AMD EPYC).", "Together these used 7.1 vCPU-minutes."]}}